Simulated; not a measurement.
{"formula": "Ti4Mo3Ga", "space_group": "Pmmm", "property": "relaxed structure and formation energy", "method": {"name": "r²SCAN", "program": "dft", "known_error": "On alloys and other crystals with few anions or none in our tests, it missed measured formation enthalpies by 0.05 eV per atom and volumes by 1.5% on average. Its competing phases and elements may have used any of our builds. Put on one zero, their energies agreed within 0.13 meV per atom in nine of ten, but about one magnetic run in fifty ended in another state."}, "notes": ["A learned potential took the relaxation's first steps, and DFT finished it. No distortion of lower symmetry was looked for, except any that an order of spins or orbitals brings, so the crystal may be unstable against one.", "The hull is built from a list of measured and predicted phases of these elements, in the same method. Most of those were relaxed by a learned potential and then loosely by DFT, which in a few left the potential's cell as it was.", "In our tests the cohesive energies of 22 transition metals missed by 0.4 eV per atom on average, and a compound carries its elements' errors in proportion.", "The states at the Fermi level are averaged over about 0.1 eV.", "A label such as Ti1 counts that element's sites, in the structure's order.", "The formation energy is relative to ω-Ti (lower in r²SCAN than its usual form), bcc Mo and α-Ga.", "Our list of phases has no other structure of this formula, so none was compared."], "structure": {"cell": {"a": 3.223, "b": 4.512, "c": 8.645}, "sites": [["Ti", "1a", 0, 0, 0], ["Ti", "1c", 0, 0, 0.5], ["Ti", "2r", 0, 0.5, 0.2384], ["Mo", "1f", 0.5, 0.5, 0], ["Mo", "2s", 0.5, 0, 0.2572], ["Ga", "1h", 0.5, 0.5, 0.5]], "relaxed_in": "r²SCAN", "before_relaxation": {"source": "a calculated one from the Alexandria database", "space_group": "Pmmm", "cell": {"a": 3.244, "b": 4.494, "c": 8.713}, "sites": [["Ti", "1a", 0, 0, 0], ["Ti", "1c", 0, 0, 0.5], ["Ti", "2r", 0, 0.5, 0.2396], ["Mo", "1f", 0.5, 0.5, 0], ["Mo", "2s", 0.5, 0, 0.2572], ["Ga", "1h", 0.5, 0.5, 0.5]]}}, "values": {"formation_energy_eV_per_atom": -0.215, "energy_above_hull_meV_per_atom": 58, "cohesive_energy_eV_per_atom": 5.02, "band_gap_eV": 0.0, "states_at_fermi_level_per_eV_per_atom": 0.92, "unenhanced_sommerfeld_coefficient_mJ_per_K2_per_mol_of_atoms": 2.17, "density_g_per_cm3": 7.25, "volume_Å3_per_atom": 15.71, "magnetic_order": "none", "dimensions_of_bonding": 3, "is_polar": false, "nearest_neighbours_Å": {"Ti–Mo": 2.62, "Ti–Ga": 2.77}, "neighbours": {"Ti1": "8 Mo (4 at 2.75 and 4 at 2.77 Å) and 6 Ti (4 at 3.06 and 2 at 3.22 Å)", "Ti2": "4 Mo at 2.65 Å, 4 Ga at 2.77 Å and 6 Ti (4 at 3.19 and 2 at 3.22 Å)", "Ti3": "6 Mo (2 at 2.62 and 4 at 2.78 Å), 2 Ga at 2.78 Å and 6 Ti (2 at 3.06, 2 at 3.19 and 2 at 3.22 Å)", "Mo1": "8 Ti (4 at 2.62 and 4 at 2.77 Å) and 6 Mo (4 at 3.17 and 2 at 3.22 Å)", "Mo2": "8 Ti (2 at 2.65, 2 at 2.75 and 4 at 2.78 Å), 2 Ga at 3.08 Å and 4 Mo (2 at 3.17 and 2 at 3.22 Å)", "Ga": "8 Ti (4 at 2.77 and 4 at 2.78 Å), 4 Mo at 3.08 Å and 2 Ga at 3.22 Å"}, "lowest_mixture_of_other_formulas": [{"formula": "Ti2MoGa", "space_group": "Cmcm", "share_of_atoms": 0.5, "formation_energy_eV_per_atom": -0.426, "structure_is_from": "our own calculations"}, {"formula": "Ti3Mo2", "space_group": "R-3m", "share_of_atoms": 0.312, "formation_energy_eV_per_atom": -0.101, "structure_is_by_analogy": true}, {"formula": "TiMo2", "space_group": "I4/mmm", "share_of_atoms": 0.188, "formation_energy_eV_per_atom": -0.147, "structure_is_from": "OQMD"}], "energy_above_that_mixture_meV_per_atom": 58}, "notes_on_the_results": {"notes": ["No lower state came from starting with parallel or opposed spins."]}, "run_times": {"relaxation_and_ground_state": ["The learned potential PET-MAD, first guess at the structure, which DFT may not use (8 atoms): 23 s on 4 vCPUs (Intel Xeon).", "r²SCAN single point, 19 runs (8 atoms): from 9 s (240 k-points, light settings) to 24 s (240 k-points, spin-polarised, light settings) on 4 vCPUs (AMD EPYC), summing to 4.8 min.", "r²SCAN single point, 4 runs (16 atoms, spin-polarised, light settings): from 10 s (120 k-points) to 18 s (144 k-points) on 16 vCPUs (AMD EPYC), summing to 53 s.", "r²SCAN relaxation, 2 runs (8 atoms): 14 s (288 k-points, 7 steps) and 15 s (720 k-points, 5 steps) on 16 vCPUs (AMD EPYC).", "r²SCAN single point with band energies (8 atoms, 378 k-points, bands at 318 k-points): 8 s on 16 vCPUs (AMD EPYC).", "Together these used 45 vCPU-minutes."]}}